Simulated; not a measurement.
{"material": "amorphous SiO₂/largely crystalline HfO₂ with an oxide layer of 75% Lu and 25% Ge", "family": "dipole layers between amorphous silica and largely crystalline hafnia", "design": {"dopant": "Ge", "codopant": "Lu", "share": 75}, "added_cations_1e14_per_cm2": {"Ge": 1.81, "Lu": 5.44}, "method": "Learned potentials made this structure. NEP89 quenched the two films, and PET-MAD relaxed them, and then, with every mass set to 25 u, melted the middle of the stack at 5000 K, held it at 3200 K for 4.5 ps, cooled it to 1400 K in 9 ps and then to 100 K, and relaxed it. r²SCAN at 500 eV (PAW, Γ point, dipole correction) then relaxed it for up to 12 steps, towards 0.12 eV/Å. Atoms tagged 0 stayed where the potentials put them, and those tagged 2 moved as one body. The undoped stacks' and crystalline oxides' values were calculated beforehand in the DFT code, with the same PAW files. A threshold shift is the vacuum step of a blank, which is the same stack with a layer of HfO₂, less this stack's.", "check_against_measurements": "This method missed its check: for six elements, differences between mean shifts were 0.32 V off, where 0.25 was allowed and predicting no change gives 0.44. That supports a large change's direction, and not its size. The other quantities are unchecked. No measured shift was compared for Ge. No measured shift was compared for Lu.", "limits": "There is no silicon channel, gate metal or fixed charge, and the layer was put at the interface by hand. The potentials have no explicit long-range electrostatics. PET-MAD's energies favour large dipoles more than r²SCAN's do, so it probably exaggerates differences between layers. The slab's free faces can set its gap. The melt's height is fixed by an assumed volume for each oxide, which the added thickness mostly repeats.", "note": "This is one small glass. Its step scatters from glass to glass by 0.6 to 1.2 V, depending on the layer, so only the mean of many is a prediction. A state's shares are as the DFT code divides it among the atoms, and another division would give other shares.", "zero_of_the_shifts": "The blank only adds HfO₂ to HfO₂, which should shift nothing, yet its vacuum step lies 0.26 ± 0.05 V from that of the stack with no layer, for an unknown cause. So the zero of these shifts is unsure by about that much, and those from the blank were mostly more negative than the measured ones. This layer's mean shift is negative from the blank and positive from the stack with no layer, so the calculation doesn't show which way it moves a threshold.", "threshold_shift_of_all_cells_V": {"mean": -0.256, "standard_error": 0.082, "cells": 127, "mean_from_the_stack_with_no_layer": 0.015}, "r2SCAN": {"vacuum_step_hafnia_less_silica_eV": 1.036, "slab_gap_eV": 2.575, "highest_filled_state_shares": {"O": 0.95, "Si": 0.0, "Hf": 0.05, "Ge": 0.0, "Lu": 0.0}, "lowest_empty_state_shares": {"O": 0.57, "Si": 0.42, "Hf": 0.0, "Ge": 0.0, "Lu": 0.0}, "threshold_shift_V": -2.181, "largest_force_left_eV_per_angstrom": 1.193, "dopants": {"Ge": {"effective_coordination_number": 3.94, "oxygen_bond_angstrom": 1.758, "share_of_its_oxygens_on_Si": 0.25, "share_of_its_oxygens_on_Hf": 0.75}, "Lu": {"effective_coordination_number": 5.43, "oxygen_bond_angstrom": 2.242, "share_of_its_oxygens_on_Si": 0.31, "share_of_its_oxygens_on_Hf": 0.69}}, "Si_O_Si_bridges": 40, "oxygens_on_one_Si": 15, "O_O_bonds": 0}, "structure_from_the_learned_potentials": {"cell_angstrom": [10.5, 10.5, 29.0], "elements": "O O O O O O O O O Si O O Si Si O Si Si Si O O O O O O O Si O O O O O Si O O O O O O O O O O Si Si Si O Si O O O Si O O O Si Si O O Si Si Si O Si O Si Si O O Si O Si Si O Hf O O Hf Hf Hf O O Hf Hf O O O O Hf O O O O Hf Hf Hf Hf Hf O O O O Hf Hf O O O Hf O Hf O O O Hf Hf O O Hf O O Hf O Hf O O O Hf Hf O O O O O O Hf O O O O O O O O O O O O O Ge O Ge Lu O O O Lu O O Lu Lu Lu O O O Lu O", "tags": "011011101101010001010010001001110010000111001101111111010001000001001111211122121221111211221111112221122222122211212222221212211111221222121111111111111111111111111", "positions_angstrom": [[2.528, 2.356, 7.753], [4.493, 8.182, 12.541], [9.452, 0.561, 10.479], [9.384, 2.866, 5.48], [5.427, 2.686, 12.97], [7.616, 4.715, 11.967], [6.111, 8.674, 10.497], [5.701, 1.542, 8.138], [3.822, 1.794, 10.126], [2.961, 7.635, 12.48], [9.777, 0.232, 5.75], [10.09, 5.556, 12.299], [1.121, 2.605, 8.527], [6.146, 1.605, 12.082], [4.651, 5.591, 5.21], [5.046, 5.304, 8.365], [5.757, 1.38, 6.526], [10.335, 10.442, 9.338], [10.267, 6.33, 7.566], [4.653, 9.516, 15.95], [6.161, 8.542, 7.868], [0.676, 4.146, 8.37], [5.369, 5.209, 18.165], [8.3, 8.687, 6.198], [2.06, 7.514, 8.351], [2.782, 2.344, 6.134], [2.318, 7.895, 11.007], [6.246, 7.569, 5.425], [6.214, 5.723, 7.333], [5.328, 0.191, 12.08], [1.247, 9.744, 9.475], [9.122, 4.615, 11.384], [2.756, 3.814, 5.447], [6.211, 10.37, 6.051], [6.382, 2.052, 10.539], [10.495, 1.789, 7.686], [9.468, 9.701, 8.204], [2.093, 6.323, 6.041], [4.251, 1.66, 5.912], [2.118, 0.447, 11.99], [1.22, 1.914, 9.973], [3.882, 9.085, 9.221], [6.706, 8.83, 6.371], [8.045, 3.649, 6.067], [2.391, 8.549, 9.541], [5.749, 5.374, 13.804], [3.29, 5.213, 6.029], [7.725, 1.174, 12.434], [9.521, 3.026, 11.446], [4.883, 6.644, 9.286], [2.508, 1.778, 11.151], [5.298, 3.969, 9.241], [3.071, 2.624, 16.803], [6.824, 8.8, 13.092], [1.117, 7.121, 7.08], [7.272, 4.862, 13.579], [1.428, 1.684, 5.486], [7.371, 4.934, 5.238], [9.78, 4.975, 8.332], [9.22, 1.5, 11.851], [6.162, 5.963, 5.728], [6.855, 2.518, 6.09], [9.676, 9.382, 6.634], [8.59, 4.231, 7.507], [10.389, 1.69, 6.054], [5.286, 8.227, 9.183], [3.717, 4.89, 7.559], [0.492, 8.458, 6.388], [6.314, 3.915, 18.017], [9.24, 5.147, 9.845], [5.213, 2.348, 9.474], [5.706, 9.138, 11.999], [3.526, 9.14, 23.79], [2.15, 6.356, 15.084], [0.106, 6.699, 14.924], [6.98, 0.317, 20.123], [1.777, 2.739, 23.359], [1.777, 7.988, 23.357], [1.112, 10.147, 13.721], [7.029, 6.699, 23.726], [5.022, 0.626, 17.898], [3.526, 5.324, 22.259], [5.277, 7.987, 23.358], [2.08, 6.679, 17.104], [10.312, 9.687, 15.218], [5.614, 8.002, 18.072], [6.004, 3.014, 16.686], [0.03, 0.074, 22.258], [9.997, 3.138, 16.493], [1.808, 1.15, 18.292], [0.025, 3.89, 23.783], [5.276, 9.454, 21.97], [1.826, 9.803, 19.429], [3.811, 8.03, 17.175], [5.192, 1.44, 19.722], [3.44, 0.537, 16.658], [8.842, 1.101, 19.605], [3.54, 0.033, 20.178], [0.028, 6.7, 23.726], [3.528, 1.45, 23.732], [1.778, 4.203, 21.968], [7.865, 2.513, 16.14], [5.241, 6.62, 19.568], [8.779, 9.458, 21.966], [1.779, 1.477, 21.778], [8.78, 6.729, 21.771], [8.777, 2.737, 23.352], [0.028, 9.141, 23.783], [9.036, 7.214, 19.614], [7.024, 3.888, 23.779], [5.274, 1.475, 21.772], [7.028, 1.448, 23.722], [9.835, 4.291, 18.241], [1.831, 6.33, 19.349], [5.277, 6.726, 21.774], [0.639, 8.046, 19.424], [5.275, 2.738, 23.353], [8.776, 4.206, 21.964], [8.782, 1.478, 21.77], [0.026, 5.323, 22.257], [1.78, 6.725, 21.774], [7.027, 0.072, 22.257], [9.504, 6.326, 17.849], [3.527, 3.891, 23.785], [2.578, 3.091, 12.046], [7.026, 5.323, 22.257], [3.527, 0.073, 22.263], [9.579, 2.886, 19.523], [1.478, 4.245, 18.357], [2.132, 0.857, 14.963], [3.292, 7.842, 19.215], [0.017, 0.07, 20.098], [1.78, 9.452, 21.966], [8.778, 7.99, 23.354], [7.195, 6.286, 19.973], [3.527, 6.698, 23.729], [0.027, 1.449, 23.729], [5.274, 4.205, 21.963], [7.891, 4.199, 17.633], [7.028, 9.139, 23.783], [8.196, 1.11, 17.729], [7.351, 0.744, 15.365], [10.444, 5.58, 20.058], [2.332, 4.42, 14.818], [9.758, 8.481, 12.869], [3.708, 2.82, 19.663], [2.934, 6.11, 12.962], [9.651, 6.856, 13.433], [2.117, 8.35, 13.687], [2.47, 2.795, 18.522], [1.345, 2.77, 15.596], [6.389, 2.991, 19.348], [4.066, 6.953, 15.44], [10.076, 0.893, 13.072], [3.903, 4.146, 13.278], [2.397, 9.492, 17.393], [8.561, 8.774, 18.39], [6.82, 9.89, 17.265], [9.612, 8.082, 16.599], [6.03, 7.464, 14.609], [3.52, 5.544, 20.154], [8.02, 6.324, 13.989], [7.886, 3.668, 14.433], [8.397, 9.955, 14.114], [7.691, 8.476, 15.7]]}, "structure_after_r2SCAN": {"cell_angstrom": [10.5, 10.5, 29.0], "elements": "O O O O O O O O O Si O O Si Si O Si Si Si O O O O O O O Si O O O O O Si O O O O O O O O O O Si Si Si O Si O O O Si O O O Si Si O O Si Si Si O Si O Si Si O O Si O Si Si O Hf O O Hf Hf Hf O O Hf Hf O O O O Hf O O O O Hf Hf Hf Hf Hf O O O O Hf Hf O O O Hf O Hf O O O Hf Hf O O Hf O O Hf O Hf O O O Hf Hf O O O O O O Hf O O O O O O O O O O O O O Ge O Ge Lu O O O Lu O O Lu Lu Lu O O O Lu O", "tags": "011011101101010001010010001001110010000111001101111111010001000001001111211122121221111211221111112221122222122211212222221212211111221222121111111111111111111111111", "positions_angstrom": [[2.528, 2.356, 7.753], [4.442, 8.266, 12.126], [9.619, 0.612, 10.467], [9.384, 2.866, 5.48], [5.556, 2.629, 12.879], [7.64, 4.88, 11.8], [6.334, 8.634, 10.455], [5.701, 1.542, 8.138], [3.916, 1.862, 10.196], [3.066, 7.489, 12.233], [9.777, 0.232, 5.75], [10.18, 5.586, 12.212], [1.121, 2.605, 8.527], [6.337, 1.553, 12.032], [4.651, 5.591, 5.21], [5.046, 5.304, 8.365], [5.757, 1.38, 6.526], [10.375, 10.369, 9.328], [10.267, 6.33, 7.566], [4.676, 9.502, 15.425], [6.161, 8.542, 7.868], [0.676, 4.146, 8.37], [5.652, 5.184, 17.677], [8.3, 8.687, 6.198], [2.06, 7.514, 8.351], [2.782, 2.344, 6.134], [2.184, 7.822, 10.897], [6.246, 7.569, 5.425], [6.214, 5.723, 7.333], [5.588, 0.12, 12.05], [1.34, 9.805, 9.284], [9.162, 4.708, 11.3], [2.756, 3.814, 5.447], [6.211, 10.37, 6.051], [6.512, 2.042, 10.485], [10.495, 1.789, 7.686], [9.468, 9.701, 8.204], [2.093, 6.323, 6.041], [4.251, 1.66, 5.912], [2.204, 0.315, 11.71], [1.325, 2.056, 10.008], [3.951, 9.052, 9.275], [6.706, 8.83, 6.371], [8.045, 3.649, 6.067], [2.427, 8.568, 9.503], [5.939, 5.274, 13.872], [3.29, 5.213, 6.029], [7.938, 1.173, 12.351], [9.573, 3.128, 11.294], [4.92, 6.633, 9.303], [2.578, 1.752, 11.155], [5.346, 3.975, 9.222], [3.199, 2.652, 15.916], [6.82, 8.58, 13.146], [1.117, 7.121, 7.08], [7.422, 4.869, 13.433], [1.428, 1.684, 5.486], [7.371, 4.934, 5.238], [9.78, 4.975, 8.332], [9.399, 1.622, 11.801], [6.162, 5.963, 5.728], [6.855, 2.518, 6.09], [9.676, 9.382, 6.634], [8.59, 4.231, 7.507], [10.389, 1.69, 6.054], [5.366, 8.213, 9.232], [3.717, 4.89, 7.559], [0.492, 8.458, 6.388], [6.59, 3.888, 17.551], [9.24, 5.279, 9.791], [5.294, 2.363, 9.494], [5.838, 9.034, 11.979], [3.706, 9.295, 23.298], [2.235, 6.389, 14.823], [0.21, 6.814, 14.778], [7.158, 0.402, 19.578], [1.958, 2.895, 22.867], [1.958, 8.144, 22.865], [1.21, 9.942, 13.369], [7.209, 6.854, 23.234], [5.226, 0.528, 17.451], [3.707, 5.48, 21.767], [5.458, 8.143, 22.866], [2.09, 6.942, 16.74], [10.473, 9.774, 14.958], [5.857, 7.852, 17.305], [6.231, 2.934, 16.272], [0.211, 0.23, 21.767], [10.271, 3.117, 15.848], [2.073, 1.4, 17.748], [0.205, 4.045, 23.291], [5.456, 9.61, 21.478], [1.934, 10.154, 18.955], [3.911, 8.149, 16.745], [5.368, 1.518, 19.205], [3.633, 0.588, 16.122], [8.984, 1.442, 19.164], [3.713, 0.232, 19.688], [0.208, 6.856, 23.234], [3.709, 1.605, 23.24], [1.958, 4.359, 21.476], [8.094, 2.436, 15.698], [5.386, 6.604, 19.035], [8.96, 9.614, 21.474], [1.96, 1.632, 21.286], [8.961, 6.885, 21.28], [8.958, 2.893, 22.86], [0.208, 9.297, 23.292], [9.108, 7.137, 19.206], [7.205, 4.044, 23.287], [5.454, 1.631, 21.28], [7.209, 1.604, 23.231], [10.126, 4.366, 17.494], [2.011, 6.501, 18.957], [5.458, 6.882, 21.282], [0.896, 8.292, 18.814], [5.456, 2.894, 22.861], [8.957, 4.362, 21.472], [8.963, 1.634, 21.278], [0.207, 5.479, 21.765], [1.96, 6.881, 21.282], [7.208, 0.227, 21.765], [9.686, 6.368, 17.395], [3.708, 4.046, 23.293], [2.617, 2.88, 12.271], [7.207, 5.479, 21.765], [3.708, 0.228, 21.771], [9.848, 3.159, 18.94], [1.755, 4.446, 17.758], [2.333, 0.631, 14.489], [3.672, 7.873, 18.751], [0.148, 0.356, 19.592], [1.96, 9.608, 21.474], [8.959, 8.146, 22.862], [7.331, 6.216, 19.549], [3.707, 6.854, 23.237], [0.208, 1.604, 23.237], [5.455, 4.36, 21.471], [8.128, 4.213, 17.032], [7.208, 9.295, 23.291], [8.574, 1.116, 17.256], [7.391, 0.694, 15.06], [10.693, 5.753, 19.604], [2.248, 4.5, 14.523], [9.895, 8.502, 12.662], [4.145, 3.0, 18.644], [3.23, 5.957, 12.612], [9.743, 6.896, 13.33], [2.211, 8.127, 13.487], [2.763, 3.024, 17.655], [1.361, 2.618, 14.543], [6.818, 2.958, 18.88], [4.167, 6.843, 15.172], [10.405, 1.169, 12.974], [4.124, 4.109, 13.427], [2.547, 9.647, 17.017], [8.739, 8.787, 18.181], [7.144, 9.922, 17.078], [10.215, 8.287, 16.58], [6.333, 7.325, 14.938], [3.706, 5.585, 19.65], [8.181, 6.28, 13.944], [8.149, 3.576, 13.991], [8.484, 9.835, 13.982], [8.054, 8.518, 15.586]]}, "run_times": ["melt and quench of 2 cells with the learned potential PET-MAD, 64 runs (165 atoms): 2,014 to 6,081 s each on 4 vCPUs (AMD EPYC, Intel Xeon).", "r²SCAN relaxation, 128 runs (165 atoms): 111 to 1,196 s each on 16 vCPUs (AMD EPYC, Intel Xeon).", "HSE06 single point, 4 runs (165 atoms): 721 to 975 s each on 16 vCPUs (AMD EPYC, Intel Xeon)."]}